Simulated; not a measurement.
{"formula": "La3Cu8Ga3", "space_group": "C2/m", "property": "electric field gradients and quadrupole couplings", "method": {"name": "r²SCAN", "program": "dft", "known_error": "In our tests on 74 crystals, 83 quadrupole couplings of various elements lay typically 10% from the measured ones, and within 25% four times in five, though small ones can be far off."}, "notes": ["The gradients are for atoms at rest. Vzz is the tensor's principal value of largest size. A coupling is the size of eQVzz/h, for the isotope's tabulated quadrupole moment Q (Stone, IAEA, INDC(NDS)-0833, 2021). A site's number counts its element's sites in the structure's order."], "caution": "Some of these results are doubtful; see the notes after them.", "structure": {"cell": {"a": 15.488, "b": 4.223, "c": 9.034, "beta": 122.55}, "sites": [["La", "2a", 0, 0, 0], ["La", "4i", 0.3035, 0, 0.3421], ["Cu", "4i", 0.1009, 0, 0.3683], ["Cu", "4i", 0.1248, 0, 0.8285], ["Cu", "4i", 0.3575, 0, 0.7331], ["Cu", "4i", 0.4885, 0, 0.2886], ["Ga", "2c", 0, 0, 0.5], ["Ga", "4i", 0.3199, 0, 0.986]], "relaxed_in": "r²SCAN", "starting_structure": "a calculated one from the Alexandria database"}, "values": {"sites": {"La1": {"Vzz_1e21_V_per_m2": -2.68, "asymmetry": 0.3, "isotope": "139La", "quadrupole_coupling_size_MHz": 13.4, "highest_NQR_line_MHz": 2.84}, "La2": {"Vzz_1e21_V_per_m2": 2.17, "asymmetry": 0.29, "isotope": "139La", "quadrupole_coupling_size_MHz": 10.8, "highest_NQR_line_MHz": 2.29}, "Cu1": {"Vzz_1e21_V_per_m2": 7.98, "asymmetry": 0.27, "Vzz_axis": "at 77° to its shortest bond (to Ga)", "isotope": "63Cu", "quadrupole_coupling_size_MHz": 42.4, "highest_NQR_line_MHz": 21.5}, "Cu2": {"Vzz_1e21_V_per_m2": 3.87, "asymmetry": 0.92, "Vzz_axis": "at 73° to its shortest bond (to Ga)", "isotope": "63Cu", "quadrupole_coupling_size_MHz": 20.6, "highest_NQR_line_MHz": 11.7}, "Cu3": {"Vzz_1e21_V_per_m2": 7.41, "asymmetry": 0.55, "Vzz_axis": "at 60° to its shortest bond (to Cu)", "isotope": "63Cu", "quadrupole_coupling_size_MHz": 39.4, "highest_NQR_line_MHz": 20.7}, "Cu4": {"Vzz_1e21_V_per_m2": 3.66, "asymmetry": 0.2, "Vzz_axis": "at 59° to its shortest bond (to Cu)", "isotope": "63Cu", "quadrupole_coupling_size_MHz": 19.5, "highest_NQR_line_MHz": 9.81}, "Ga1": {"Vzz_1e21_V_per_m2": -5.52, "asymmetry": 0.68, "isotope": "69Ga", "quadrupole_coupling_size_MHz": 22.8, "highest_NQR_line_MHz": 12.3}, "Ga2": {"Vzz_1e21_V_per_m2": -5.9, "asymmetry": 0.38, "isotope": "69Ga", "quadrupole_coupling_size_MHz": 24.4, "highest_NQR_line_MHz": 12.5}}}, "ground_state": {"method": "r²SCAN", "program": "dft", "energy_above_hull_meV_per_atom": 44, "magnetic_order": "none"}, "notes_on_the_results": {"notes": ["By Löwdin's projections, Cu1's d orbitals hold 9.71 electrons, and dxy + dx²−y² − (dxz + dyz)/2 − dz² is +0.01, with z along the axis of Vzz; Cu2's d orbitals hold 9.70 electrons, and dxy + dx²−y² − (dxz + dyz)/2 − dz² is −0.01, with z along the axis of Vzz; Cu3's d orbitals hold 9.72 electrons, and dxy + dx²−y² − (dxz + dyz)/2 − dz² is −0.01, with z along the axis of Vzz. These counts move charge from anions to cations, so they compare only between sites with like neighbours, and to about 0.03 electron. A positive imbalance makes Vzz more positive, but uneven p orbitals, which aren't counted, often outweigh it.", "At La1, La2, Ga1 and Ga2, a coarser mesh of k-points may change the gradient by up to a quarter, or by 0.04 × 10²¹ V/m² where it is small.", "Where the asymmetry is near 1, Vzz's sign and axis say little."]}, "run_times": {"this_property": ["r²SCAN single point with electric field gradients, 2 runs (14 atoms): 22 s (400 k-points) and 1.8 min (882 k-points) on 16 vCPUs.", "r²SCAN single point (14 atoms, 400 k-points): 26 s on 16 vCPUs (AMD EPYC).", "Together these used 42 vCPU-minutes."]}}